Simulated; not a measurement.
{"kind": "a ferroelectric domain wall's energy and its barrier to moving", "material": "HfO₂", "phase": "the polar orthorhombic phase (Pca2₁), with its long axis a, its polar and spacer layers of oxygen stacked along b, and its polar axis c. Its non-polar parent is taken as the cubic fluorite", "condition": "on its own relaxed lattice", "wall": "180° wall on (100), with the tetragonal pattern kept and the polar layers in register", "domains": "B is A under the operation (−a,b,−c) about a cation's site of the cubic fluorite. The tetragonal pattern is the oxygen columns' alternating shift along a.", "route": "As the wall moves, the threefold oxygens pass through the cations' plane, into the next tetrahedron along c.", "method": "Plane-wave PAW DFT at 0 K, with no applied field and no zero-point energy, in our DFT code, whose builds are named with the runs below. The main method is r²SCAN+rVV10, on whose forces the structures were relaxed. The periodic cell has 120 sites and two walls, and is 52 Å long. Its first two vectors are the single domain's, and its third was free. The two domains were joined at a plane and relaxed, from 1 start. The learned potential PET-MAD then relaxed 15 shaken or shifted copies of one wall, and found no other low form that passed our tests. The step is a climbing elastic band of 11 images, on which one wall moves by 2.62 Å to its next like place, everywhere at once. PET-MAD relaxed 2 starting paths, and DFT 2 of them, with steps that the potential proposed. For those starts and steps, a rough term for long-range electric fields was added to the potential. All that was done again in r²SCAN and PBEsol, each from its own relaxed crystal. The values in LDA and HSE06 are single points on the main method's structures, stretched to each one's own lattice, which tend to agree better than separate relaxations would. Our DFT code's energies are on a 4×4×1 k-mesh through Γ, where the relaxations had it shifted, at a cutoff of 540 eV (510 in HSE06). Its search for lower electronic states was on for each of those points, which were closed shells, without spin. A real wall moves far more easily, by small nuclei and with the help of heat.", "numerical_checks": "In a few early wurtzites and PbTiO₃, VASP's wall energies and barriers on the same structures lay within 3% of these. In 19 walls a search three times as wide changed no energy by over 0.1%, and lowered no barrier by over 3.4 mJ/m² (7%). In short cells of 17 wurtzites and PbTiO₃ the RPA's wall energies lay 3 to 14% over r²SCAN's, and its barriers within 9%. In AgI, CuI and CuBr its energies were 25 to 290% higher, and its barriers up to 41%. In nine fluorites its energies lay within 3%, but for the Pbca wall's, which were about 10 mJ/m² (35 to 71%) lower, and its barriers were up to 54% higher. In longer cells GaN's values moved by under 1%, and the energy and barrier of PbTiO₃'s 90° wall by 1.5 and 11%.", "series": ["Domain walls in HfO₂, on its own relaxed lattice, changing the wall", "The 180° wall on (100), with the tetragonal pattern kept and the polar layers in register, moving so that the threefold oxygens pass through the cations' plane, into the next tetrahedron along c, in crystals of the fluorite family on their own lattices, changing the crystal"], "lab_check": "No measured wall energy, barrier or binding energy was found for HfO₂ or ZrO₂, so these values are unchecked. Of the first twelve 180° walls calculated in Hf₀.₅Zr₀.₅O₂, the main method's lowest is the one that is locally Pbca, which is the one that has been imaged (PMC8814215). That is a weak test, since earlier calculations agree. A preprint's line scans find more La at two of HfO₂'s walls than in the domains (arXiv:2603.15041), and our mark, set beforehand, was that La paired with a vacancy binds by over 0.05 eV at more than half of the walls. It does so at four of the six that were calculated, one of them by only 0.07 eV, and the other two give no binding, since the vacancy hops. That too is weak, as it tests only a sign, and our rule for telling a hop was settled after those runs.", "doubts": ["Some of these results are doubtful; see the notes after them."], "wall_energy_mJ_per_m2": {"r²SCAN+rVV10": 276.0, "r²SCAN": 247.9, "PBEsol": 239.3, "LDA": 265.6, "HSE06": 219.6}, "barrier_to_one_step_mJ_per_m2": {"r²SCAN+rVV10": 961.0, "r²SCAN": 999.5, "PBEsol": 902.6, "LDA": 923.5, "HSE06": 957.3}, "agreement": "The methods agree on the sign of the wall's energy, and span 20% of the largest value. The methods agree on the sign of the barrier, and span 10% of the largest value.", "frame": "The wall lies in the xy plane, with the domain A above it and B below, and a step moves it upwards, so that B grows. From the non-polar parent, A's cations are shifted against its anions towards +x, and B's towards −x, and at a 90° wall both towards +z as well. A row is a line of atoms along x.", "in_r²SCAN+rVV10": {"single_domain": {"lattice_Å": {"a": 5.231, "b": 5.018, "c": 5.043}, "change_of_polarisation_as_the_wall_passes_by_Berry_phases_µC_per_cm2": 136.1}, "expansion_across_the_wall_pm": 2, "offset_of_A's_cation_lattice_from_B's_along_x_and_y_pm": [37, 33], "rows_across_the_wall": {"columns": "element, height above the wall (Å), shift along x (Å) from the middle of its four cations in the cubic parent", "rows": ["O -8.1 0.569", "O -8.1 0.002", "O -5.5 0.564", "O -5.5 0.004", "O -2.8 0.548", "O -2.8 0.003", "O -0.2 0.463", "O -0.2 0.004", "O 2.4 0.000", "O 2.4 0.000", "O 5.0 -0.464", "O 5.0 -0.004", "O 7.6 -0.548", "O 7.6 -0.003"]}, "bonds_and_charges": {"about": "An ion's neighbours are the counter-ions within 1.27 times the mean of its three shortest bonds.", "in_a_domain": {"Hf": {"ions_by_number_of_neighbours": {"7": 4}, "shortest_mean_longest_bond_Å": [2.029, 2.143, 2.226], "least_and_most_Bader_charge": [2.73, 2.73]}, "O": {"least_and_most_Bader_charge": [-1.37, -1.36]}}, "within_2.9_Å_of_the_wall": {"O": {"least_and_most_Bader_charge": [-1.38, -1.35]}, "Hf": {"ions_by_number_of_neighbours": {"7": 4}, "shortest_mean_longest_bond_Å": [2.021, 2.142, 2.277], "least_and_most_Bader_charge": [2.73, 2.74]}}, "the_same_at_the_top_of_the_step": {"O": {"least_and_most_Bader_charge": [-1.38, -1.34]}, "Hf": {"ions_by_number_of_neighbours": {"7": 4}, "shortest_mean_longest_bond_Å": [1.984, 2.145, 2.397], "least_and_most_Bader_charge": [2.71, 2.73]}}}, "step": {"wall's_area_in_the_cell_Å2": 25.3, "images'_energies_meV": [0, 43, 188, 16, 446, 1517, 1371, 1452, 1067, 244, 69, 21, 0], "share_of_the_step's_dipole_by_formal_charges": [0.0, -0.06, -0.38, -0.84, -0.49, -0.41, -0.29, -0.16, 0.51, 0.84, 0.94, 0.98, 1.0], "furthest_move": "O, by 2.49 Å"}}, "in_r²SCAN": {"lattice_Å": {"a": 5.246, "b": 5.03, "c": 5.059}, "change_of_polarisation_as_the_wall_passes_by_Berry_phases_µC_per_cm2": 138.7}, "in_PBEsol": {"lattice_Å": {"a": 5.228, "b": 5.018, "c": 5.042}, "change_of_polarisation_as_the_wall_passes_by_Berry_phases_µC_per_cm2": 135.6}, "band_edges": {"about": "On the k-mesh, with the potentials lined up in the middles of the domains.", "r²SCAN+rVV10": {"gap_of_a_single_domain_eV": 4.977, "gap_of_the_cell_with_walls_eV": 4.816, "shifts_of_its_valence_and_conduction_edges_eV": [0.06, -0.1]}, "HSE06": {"gap_of_a_single_domain_eV": 6.106, "gap_of_the_cell_with_walls_eV": 5.976, "shifts_of_its_valence_and_conduction_edges_eV": [0.06, -0.07]}}, "structure_in_r²SCAN+rVV10": {"about": "The atoms within 5.5 Å of the plane where the domains were joined, in Å.", "cell": [[5.043, 0.0, 0.0], [0.0, 5.018, 0.0], [0.0, 0.0, 52.36]], "atoms": ["Hf -0.184 -0.256 -5.406", "Hf 2.332 2.429 -5.073", "O 1.074 3.791 -4.024", "O 3.597 3.785 -3.824", "O -0.896 1.432 -4.537", "O 1.614 1.430 -3.347", "Hf -0.186 2.411 -2.786", "Hf 2.325 -0.242 -2.452", "O 1.077 3.412 -1.418", "O 3.604 3.387 -1.188", "O -0.945 0.752 -1.893", "O 1.502 0.819 -0.786", "Hf -0.159 -0.274 -0.167", "Hf 2.323 2.425 0.168", "O 1.251 3.898 1.192", "O 3.793 3.626 1.426", "O 1.311 1.439 1.807", "O 3.731 1.067 0.811", "Hf 0.158 2.780 2.786", "Hf 2.720 0.081 2.450", "O 1.438 4.136 3.806", "O 3.966 4.112 4.036", "O 0.944 1.754 4.511", "O 3.541 1.688 3.404", "Hf 0.186 0.095 5.404", "Hf 2.718 2.748 5.071"]}, "notes_on_the_results": {"doubts": ["Only the band's two ends follow the named route, as on the way its dipole runs back by up to 84% of the step's in at least one functional. So the barrier is that of carrying a row of oxygens by 2.5 Å, and isn't what limits the wall, which steps far more easily by its other route."]}, "run_times": ["r²SCAN+rVV10 relaxation of the unit cell in our DFT code, with starts or steps proposed by the learned potential PET-MAD, and its Berry phases (12 atoms): 73 s on 8 vCPUs (AMD EPYC).", "r²SCAN+rVV10 relaxations and elastic bands of a clean wall in our DFT code, with starts or steps proposed by the learned potential PET-MAD and a rough term for long-range fields (120 atoms): 15,240 s on 16 vCPUs (Intel Xeon).", "r²SCAN+rVV10 single points in our DFT code, with a search for lower electronic states (120 atoms): 638 s on 16 vCPUs (AMD EPYC).", "LDA relaxation of the unit cell in our DFT code, with starts or steps proposed by the learned potential PET-MAD, and its Berry phases (12 atoms): 55 s on 8 vCPUs (AMD EPYC).", "LDA single points in our DFT code, with a search for lower electronic states (120 atoms): 288 s on 16 vCPUs (AMD EPYC).", "HSE06 relaxation of the unit cell in our DFT code, with starts or steps proposed by the learned potential PET-MAD (12 atoms): 63 s on 8 vCPUs (AMD EPYC).", "HSE06 single points in our DFT code, with a search for lower electronic states (120 atoms): 130 s on one H100.", "r²SCAN relaxation of the unit cell in our DFT code, with starts or steps proposed by the learned potential PET-MAD, and its Berry phases (12 atoms): 61 s on 8 vCPUs (AMD EPYC).", "r²SCAN relaxations and elastic bands of a clean wall in our DFT code, with starts or steps proposed by the learned potential PET-MAD and a rough term for long-range fields (120 atoms): 26,487 s on 16 vCPUs (Intel Xeon).", "r²SCAN single points in our DFT code, with a search for lower electronic states (120 atoms): 2,270 s on 16 vCPUs (Intel Xeon).", "PBEsol relaxation of the unit cell in our DFT code, with starts or steps proposed by the learned potential PET-MAD, and its Berry phases (12 atoms): 63 s on 8 vCPUs (AMD EPYC).", "PBEsol relaxations and elastic bands of a clean wall in our DFT code, with starts or steps proposed by the learned potential PET-MAD and a rough term for long-range fields (120 atoms): 13,722 s on 16 vCPUs (Intel Xeon).", "PBEsol single points in our DFT code, with a search for lower electronic states (120 atoms): 225 s on 16 vCPUs (Intel Xeon)."]}